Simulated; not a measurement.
{"formula": "Rb2NbSe3", "space_group": "P-1", "property": "refractive index and optical absorption", "method": {"name": "r²SCAN+rVV10 by independent particles, moved to HSE06's gap, without excitons, local fields, phonons or spin–orbit coupling", "program": "dft", "known_error": "In our tests on 54 crystals with direct gaps over 1.2 eV, it missed the refractive index measured below the gap by 3% on average, while Abbe numbers were about a quarter too high, and absorption near the edge was often only half the measured."}, "notes": ["The onsets share the error of HSE06's gap. In our tests on 150 semiconductors to which it gave 1 to 4 eV, HSE06 missed the measured gap by 0.3 eV on average, and was up to about 1 eV too narrow in ionic ones.", "Coordinates of k are in the reciprocal axes of the conventional cell.", "The remaining notes are on the crystal's structure and ground state.", "The gap in r²SCAN+rVV10 is typically 20 to 30% too narrow, by our tests."], "caution": "Some of these results are doubtful; see the notes after them.", "structure": {"cell": {"a": 7.255, "b": 7.736, "c": 8.817, "alpha": 73.89, "beta": 68.94, "gamma": 66.37}, "sites": [["Rb", "2i", 0.0859, 0.1925, 0.1408], ["Rb", "2i", 0.3483, 0.5578, 0.3077], ["Nb", "2i", 0.3765, 0.052, 0.6677], ["Se", "2i", 0.1544, 0.3712, 0.7196], ["Se", "2i", 0.2657, 0.9363, 0.488], ["Se", "2i", 0.3933, 0.8196, 0.9124]], "relaxed_in": "r²SCAN+rVV10", "starting_structure": "a calculated one from the Open Quantum Materials Database"}, "values": {"refractive_index_at_long_wavelengths": 2.19, "electronic_permittivity": 4.78, "refractive_index_at_589_nm": 2.39, "refractive_index_at_589_nm_by_polarisation": {"at 4° from a": 2.28, "at 25° from c": 2.42, "at 34° from b": 2.46}, "birefringence_at_long_wavelengths": 0.233, "birefringence_at_589_nm": 0.183, "abbe_number": null, "onset_of_direct_absorption_at_1_per_μm_eV": 2.04, "onset_above_band_gap_eV": 0.15, "onset_of_direct_absorption_at_10_per_μm_eV": 3.14, "direct_absorption_at_589_nm_per_μm": 3.1, "efficiency_of_an_ideal_solar_cell_0.5_μm_thick_by_direct_absorption_percent": 18.6}, "ground_state": {"method": "r²SCAN+rVV10", "program": "dft", "energy_above_hull_meV_per_atom": 29, "magnetic_order": "none"}, "notes_on_the_results": {"notes": ["Every transition is moved up by 0.69 eV, which makes the least direct gap 2.04 eV, as in HSE06. The band gap in HSE06 is 1.90 eV, and without phonons nothing is absorbed between the two.", "The transition across r²SCAN+rVV10's least direct gap, at the zone-boundary point k = (0.5, 0, 0.5), is weak: its Kane energy 2|p|²/m is 0.11 eV, as a mean over polarisations. The first transition at that point whose mean Kane energy is 1 eV or more lies 2.16 eV higher.", "The polarisations' onsets lie close together: their spread, from where one reaches 1 per μm to where all do, is 0.08 eV.", "Up to 9 eV, the mean ε₂, smoothed by 0.1 eV, has 5 peaks, of which the lowest in energy and the most prominent are 0.77 at 2.7 eV, 7.9 at 4.2 eV, 5.5 at 4.7 eV and 4.7 at 6.8 eV.", "Light of 589 nm lies above the direct gap, so the index there is the real part of a complex one, which we haven't tested and which can change fast with the wavelength. The mean index rises by 0.1304 from 656 to 486 nm, for an Abbe number of 10.6, which doesn't count, since the crystal absorbs at or near those wavelengths.", "Sunlight (AM1.5G) offers 17.1 mA/cm² above the band gap of 1.90 eV, of which a film 500 nm thick on a mirror, with no reflection at its front, absorbs 12.7 by direct transitions. With only the radiative loss of a perfect absorber with that gap, a film's efficiency would be 18.6%."]}, "run_times": {"this_property": ["HSE06 single point with band energies (12 atoms, 48 k-points, bands at 5 k-points): 49 s on 32 vCPUs (Intel Xeon).", "r²SCAN+rVV10 single point with independent-particle optics (12 atoms, 48 k-points, 161 bands, k·p interpolation between the k-points): 29 s on 16 vCPUs (AMD EPYC).", "r²SCAN+rVV10 single point with independent-particle optics (12 atoms, 48 k-points, 1 k-point for the optics, 31 empty bands): 27 s on 16 vCPUs (Intel Xeon).", "Together these used 41 vCPU-minutes."]}}